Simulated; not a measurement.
{"formula": "HfS2", "space_group": "P2_1/m", "property": "orbital make-up of the electronic states", "method": {"name": "r²SCAN, with Löwdin's projections of the states", "program": "our DFT code", "known_error": "In our tests on 61 crystals, our DFT code and VASP agreed within 0.05 eV on a centre and 1 point on a share nine times in ten, but another choice of orbitals often changes a share by 10 to 60% of itself, and typically moves a centre by 0.1 eV, or by 0.3 for an early metal's d and 0.7 for a metal's p."}, "notes": ["Our DFT code projects the states on free atoms' orbitals, made orthogonal by Löwdin's method, and our own script averages over energy, so counts and shares are approximate.", "A shell's centre is the mean energy of the middle 80% of its filled states, over all its element's atoms, and its marks are the means around their 10% and 90% points. Its count includes its share of the bonds, so a formally empty shell has one too.", "Energies are from the valence-band top, and states are counted down to −17 eV. A shell may have gaps between its marks, so its centre is a mean and needn't be a level. Weight in a distant band can pull a mark far out, and the centre too.", "The shares of the highest filled and the lowest empty state are means over any states that are degenerate with them. Those within 0.3 eV can differ, since a flatter band nearby can outweigh that state.", "The rest of the states lies in shells that aren't named, such as most elements' outer s, or in no orbital, as between the atoms. Most metals' empty p shells aren't projected on, so their neighbours' counts and shares take in part of that weight.", "These states are calculated without spin–orbit coupling, which would split Hf 5d.", "The remaining notes are on the crystal's structure and ground state.", "The gap in r²SCAN is typically 20 to 30% too narrow, by our tests."], "structure": {"cell": {"a": 5.064, "b": 3.813, "c": 6.559, "beta": 107.84}, "sites": [["Hf", "2e", 0.1412, 0.25, 0.274], ["S", "2e", 0.7253, 0.25, 0.4321], ["S", "2e", 0.7335, 0.25, 0.9334]], "relaxed_in": "r²SCAN", "starting_structure": "a calculated one from the Alexandria database"}, "values": {"filled_shells": {"Hf 5d": {"electrons_per_atom": 2.6, "centre_eV": null, "lower_mark_eV": null, "upper_mark_eV": -1.2}, "S 3p": {"electrons_per_atom": 4.6, "centre_eV": -2.71, "lower_mark_eV": -4.8, "upper_mark_eV": -0.8}}, "shares_within_0.3_eV_of_the_valence_band_top_percent": {"S 3p": 83, "Hf 5d": 13, "the rest": 3}, "shares_within_0.3_eV_of_the_conduction_band_bottom_percent": {"Hf 5d": 80, "S 3p": 8, "the rest": 11}, "shares_of_the_highest_filled_state_percent": {"S 3p": 81, "Hf 5d": 16, "the rest": 3}, "shares_of_the_lowest_empty_state_percent": {"Hf 5d": 83, "S 3p": 5, "the rest": 12}}, "ground_state": {"method": "r²SCAN", "program": "our DFT code", "energy_above_hull_meV_per_atom": 80, "magnetic_order": "none"}, "notes_on_the_results": {"notes": ["Part of Hf 5d lies far down, among the s bands, which pull its lower mark down to −11.7 eV, and can pull its centre too, which comes out at −3.89 eV, so neither is given as a value.", "The remaining notes are on the crystal's structure and ground state.", "The crystal lies 80 meV per atom above another structure of this formula, one from the Materials Project in space group P-3m1."]}, "run_times": {"this_property": ["Our DFT code, r²SCAN single point with density of states (6 atoms, 140 k-points, 1,620-point k-mesh for the density of states): 12 s on 16 vCPUs (AMD EPYC)."]}}